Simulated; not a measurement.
{"formula": "Bi(SeO3)Cl", "space_group": "P2_12_12_1", "property": "Bader charges", "method": {"name": "r²SCAN, with Bader's analysis of the density", "program": "our DFT code", "known_error": "In our tests on over 100 crystals, our DFT code's and VASP's mean charges of an element differed by 0.01 e in the median, and by about 0.3 e at most, in perchlorates, where our DFT code's match a calculation with all the electrons."}, "notes": ["A Bader charge is not an oxidation state: in a salt it's usually smaller, and in an alloy it also counts how the atoms share the space.", "Our own script averages the atoms' charges, and gives any maximum of the density on a bond between two like atoms of a non-metal or metalloid to those atoms.", "The values leave out spin–orbit coupling.", "The remaining notes are on the crystal's structure and ground state.", "With spin–orbit coupling a gap in r²SCAN is usually too narrow, so it needn't be nearer the real one than the gap without."], "values": {"mean_charges_e": {"Bi": 2.0, "Se": 2.09, "Cl": -0.64, "O": -1.15}, "mean_basin_volumes_Å3": {"Bi": 19.4, "Se": 16.2, "Cl": 30.5, "O": 15.3}}, "structure": {"cell": {"a": 6.537, "b": 7.998, "c": 8.651}, "sites": [["Bi", "4a", 0.0347, 0.1947, 0.3274], ["Se", "4a", 0.1546, 0.0935, 0.9494], ["Cl", "4a", 0.2477, 0.5175, 0.8553], ["O", "4a", 0.1174, 0.8887, 0.3531], ["O", "4a", 0.1693, 0.8789, 0.9653], ["O", "4a", 0.2346, 0.1549, 0.1286]], "relaxed_in": "r²SCAN", "starting_structure": "a calculated one from the Materials Project"}, "ground_state": {"method": "r²SCAN", "program": "our DFT code", "energy_above_hull_meV_per_atom": 0, "magnetic_order": "none"}, "notes_on_the_results": {"notes": ["The remaining notes are on the crystal's structure and ground state.", "Without spin–orbit coupling, a wide gap in r²SCAN of an oxide of Bi is typically within about 10% of the measured edge of absorption."]}, "run_times": {"this_property": ["Our DFT code, r²SCAN single point with Bader charges (24 atoms, 96 k-points): 16 s on 16 vCPUs (AMD EPYC)."]}}